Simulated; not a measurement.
{"material": "amorphous SiO₂/largely crystalline HfO₂ with an oxide layer of 50% Nb and 50% Sn", "family": "dipole layers between amorphous silica and largely crystalline hafnia", "design": {"dopant": "Sn", "codopant": "Nb", "share": 50}, "added_cations_1e14_per_cm2": {"Nb": 3.63, "Sn": 3.63}, "method": "Learned potentials made this structure. NEP89 quenched the two films, and PET-MAD relaxed them, and then, with every mass set to 25 u, melted the middle of the stack at 5000 K, held it at 3200 K for 4.5 ps, cooled it to 1400 K in 9 ps and then to 100 K, and relaxed it. r²SCAN at 500 eV (PAW, Γ point, dipole correction) then relaxed it for up to 12 steps, towards 0.12 eV/Å. Atoms tagged 0 stayed where the potentials put them, and those tagged 2 moved as one body. The undoped stacks' and crystalline oxides' values were calculated beforehand in the DFT code, with the same PAW files. A threshold shift is the vacuum step of a blank, which is the same stack with a layer of HfO₂, less this stack's.", "check_against_measurements": "This method missed its check: for six elements, differences between mean shifts were 0.32 V off, where 0.25 was allowed and predicting no change gives 0.44. That supports a large change's direction, and not its size. The other quantities are unchecked. No measured shift was compared for Nb. No measured shift was compared for Sn.", "limits": "There is no silicon channel, gate metal or fixed charge, and the layer was put at the interface by hand. The potentials have no explicit long-range electrostatics. PET-MAD's energies favour large dipoles more than r²SCAN's do, so it probably exaggerates differences between layers. The slab's free faces can set its gap. The melt's height is fixed by an assumed volume for each oxide, which the added thickness mostly repeats.", "note": "This is one small glass. Its step scatters from glass to glass by 0.6 to 1.2 V, depending on the layer, so only the mean of many is a prediction. A state's shares are as the DFT code divides it among the atoms, and another division would give other shares.", "zero_of_the_shifts": "The blank only adds HfO₂ to HfO₂, which should shift nothing, yet its vacuum step lies 0.26 ± 0.05 V from that of the stack with no layer, for an unknown cause. So the zero of these shifts is unsure by about that much, and those from the blank were mostly more negative than the measured ones. This layer's mean shift is negative from the blank and positive from the stack with no layer, so the calculation doesn't show which way it moves a threshold.", "threshold_shift_of_all_cells_V": {"mean": -0.095, "standard_error": 0.073, "cells": 119, "mean_from_the_stack_with_no_layer": 0.182}, "r2SCAN": {"vacuum_step_hafnia_less_silica_eV": -1.577, "slab_gap_eV": 2.894, "highest_filled_state_shares": {"Si": 0.0, "O": 0.96, "Hf": 0.03, "Sn": 0.0, "Nb": 0.01}, "lowest_empty_state_shares": {"Si": 0.0, "O": 0.3, "Hf": 0.05, "Sn": 0.0, "Nb": 0.65}, "threshold_shift_V": 0.051, "largest_force_left_eV_per_angstrom": 0.084, "dopants": {"Nb": {"effective_coordination_number": 4.49, "oxygen_bond_angstrom": 1.916, "share_of_its_oxygens_on_Si": 0.0, "share_of_its_oxygens_on_Hf": 0.82}, "Sn": {"effective_coordination_number": 5.08, "oxygen_bond_angstrom": 2.026, "share_of_its_oxygens_on_Si": 0.44, "share_of_its_oxygens_on_Hf": 0.39}}, "Si_O_Si_bridges": 44, "oxygens_on_one_Si": 8, "O_O_bonds": 0}, "structure_from_the_learned_potentials": {"cell_angstrom": [10.5, 10.5, 30.0], "elements": "Si Si O O Si O Si O Si Si O O O O O O Si O O Si O O Si O O O O O Si O O O O Si O O Si Si O O Si O Si Si O O Si Si O O O O O O Si O O O O O O O Si O O Si O Si Si O O Si O O O Hf Hf O Hf Hf O Hf Hf O O O O O O Hf O O O O O O O O O Hf Hf O O O Hf Hf O O O Hf O O O O Hf O Hf O O Hf Hf O Hf Hf Hf Hf O O O O O Hf O Hf O O O O O Hf O O O Hf O Sn Sn O Nb O O O O O O O O Nb Nb O O O O O Sn O O O Sn Nb", "tags": "10101111000111100010000110110000000110011110001110101001110001100001000111221222111212212211122122212112111212222121112212112121112222112121112211111111111111111111111111", "positions_angstrom": [[10.058, 5.112, 11.302], [3.743, 7.962, 6.438], [8.71, 4.691, 12.152], [6.683, 7.696, 8.333], [8.06, 5.169, 13.603], [1.289, 7.902, 9.727], [6.226, 9.543, 12.197], [2.722, 5.63, 9.516], [7.82, 4.75, 7.491], [2.595, 2.684, 7.767], [5.491, 1.182, 6.604], [5.621, 0.356, 13.01], [4.746, 5.581, 12.723], [4.96, 1.782, 15.305], [6.09, 9.854, 10.612], [7.615, 5.301, 9.009], [2.109, 6.927, 8.747], [10.08, 1.79, 8.603], [6.202, 6.672, 10.77], [6.416, 6.373, 9.217], [4.412, 10.348, 8.566], [3.906, 3.559, 8.086], [4.159, 0.345, 7.03], [7.734, 9.317, 12.617], [5.332, 8.245, 12.61], [9.396, 4.462, 7.327], [2.811, 3.753, 12.554], [4.242, 1.111, 10.888], [6.806, 7.455, 6.721], [1.114, 6.364, 7.615], [6.284, 1.548, 9.101], [2.072, 2.208, 9.203], [2.573, 7.153, 5.586], [4.028, 4.717, 9.207], [5.128, 5.672, 8.554], [0.124, 3.959, 10.251], [10.154, 7.901, 9.818], [6.64, 1.864, 7.535], [7.368, 5.939, 6.465], [10.436, 2.56, 13.627], [9.732, 1.504, 12.65], [0.628, 5.381, 12.513], [9.336, 9.161, 12.382], [9.496, 8.738, 6.793], [3.752, 9.564, 6.138], [1.523, 3.654, 7.094], [4.36, 1.311, 12.482], [0.47, 2.404, 9.825], [4.547, 4.082, 10.589], [0.493, 5.216, 5.398], [7.128, 6.456, 13.248], [6.892, 3.44, 7.258], [9.1, 5.648, 14.749], [9.544, 8.254, 8.354], [1.056, 6.641, 6.023], [9.769, 6.435, 10.397], [9.622, 9.076, 10.783], [10.445, 1.615, 11.154], [3.296, 7.754, 8.002], [2.926, 1.389, 6.877], [8.011, 1.134, 7.138], [10.046, 10.453, 13.039], [4.298, 4.137, 12.176], [10.473, 7.84, 5.84], [5.292, 7.533, 6.105], [9.605, 1.288, 7.109], [10.063, 10.273, 6.728], [5.267, 0.475, 9.781], [0.107, 3.94, 6.39], [7.954, 8.522, 6.251], [10.096, 2.412, 6.001], [5.845, 6.722, 12.347], [4.782, 5.33, 19.109], [9.15, 2.078, 19.65], [2.111, 3.939, 22.785], [8.831, 0.438, 24.167], [8.596, 5.48, 17.963], [4.83, 7.444, 22.592], [3.584, 0.44, 24.177], [6.245, 2.19, 23.066], [5.888, 9.181, 20.816], [5.348, 2.077, 17.333], [10.287, 3.816, 20.333], [10.082, 3.942, 22.581], [3.049, 1.107, 13.351], [10.081, 0.441, 22.585], [4.88, 2.194, 24.543], [6.168, 5.584, 20.992], [4.83, 0.444, 22.589], [0.998, 5.69, 23.067], [0.897, 2.057, 20.94], [6.819, 5.775, 17.065], [8.33, 7.306, 19.048], [10.079, 7.441, 22.582], [2.11, 7.442, 22.787], [0.268, 8.294, 18.731], [10.128, 2.193, 24.541], [7.688, 9.191, 24.591], [7.688, 5.686, 24.596], [1.766, 6.833, 18.702], [6.245, 9.19, 23.069], [1.659, 10.119, 16.06], [4.417, 6.869, 15.806], [2.438, 2.19, 24.602], [9.84, 7.71, 20.468], [8.74, 1.812, 17.581], [0.498, 5.846, 20.623], [2.439, 9.191, 24.601], [0.794, 0.454, 18.741], [3.583, 7.44, 24.179], [7.36, 0.44, 22.775], [4.83, 3.948, 22.591], [2.11, 0.44, 22.789], [8.566, 9.359, 20.656], [0.998, 2.19, 23.07], [1.201, 3.448, 18.825], [2.961, 1.062, 15.375], [8.617, 4.691, 19.745], [10.13, 9.186, 24.541], [8.834, 7.437, 24.168], [5.071, 0.583, 20.451], [7.687, 2.188, 24.59], [10.029, 0.352, 20.391], [4.943, 7.169, 20.334], [0.997, 9.19, 23.07], [7.224, 9.086, 19.079], [7.36, 3.94, 22.776], [3.047, 7.165, 20.159], [8.757, 10.21, 18.239], [7.108, 4.048, 14.266], [7.357, 7.438, 22.783], [3.583, 3.94, 24.178], [10.129, 5.688, 24.538], [8.833, 3.938, 24.166], [0.638, 9.202, 21.029], [4.322, 2.639, 19.503], [4.88, 5.691, 24.553], [9.928, 0.829, 16.375], [2.437, 5.691, 24.598], [2.31, 1.691, 19.163], [5.661, 7.847, 18.61], [2.672, 5.448, 17.552], [4.882, 9.193, 24.547], [6.243, 5.688, 23.074], [0.067, 5.876, 17.76], [1.09, 4.268, 16.932], [6.726, 2.14, 14.259], [1.19, 5.337, 15.178], [3.141, 8.307, 15.725], [6.271, 2.205, 21.0], [6.043, 0.419, 18.646], [3.36, 1.466, 17.403], [6.694, 3.319, 18.528], [4.096, 9.805, 15.352], [5.132, 2.788, 12.742], [3.22, 0.278, 20.174], [4.803, 3.945, 16.7], [5.799, 3.849, 20.052], [4.962, 5.673, 17.185], [7.197, 1.827, 16.288], [1.882, 2.899, 15.546], [9.504, 3.642, 17.157], [2.579, 8.182, 17.493], [1.915, 7.842, 14.428], [0.099, 6.96, 14.557], [8.105, 1.675, 12.871], [10.06, 8.301, 16.027], [9.824, 7.798, 13.007], [1.3, 3.922, 13.759], [0.108, 9.707, 17.105]]}, "structure_after_r2SCAN": {"cell_angstrom": [10.5, 10.5, 30.0], "elements": "Si Si O O Si O Si O Si Si O O O O O O Si O O Si O O Si O O O O O Si O O O O Si O O Si Si O O Si O Si Si O O Si Si O O O O O O Si O O O O O O O Si O O Si O Si Si O O Si O O O Hf Hf O Hf Hf O Hf Hf O O O O O O Hf O O O O O O O O O Hf Hf O O O Hf Hf O O O Hf O O O O Hf O Hf O O Hf Hf O Hf Hf Hf Hf O O O O O Hf O Hf O O O O O Hf O O O Hf O Sn Sn O Nb O O O O O O O O Nb Nb O O O O O Sn O O O Sn Nb", "tags": "10101111000111100010000110110000000110011110001110101001110001100001000111221222111212212211122122212112111212222121112212112121112222112121112211111111111111111111111111", "positions_angstrom": [[10.201, 5.113, 11.268], [3.743, 7.962, 6.438], [8.885, 4.709, 12.143], [6.683, 7.696, 8.333], [8.304, 5.194, 13.605], [1.327, 7.942, 9.709], [6.368, 9.49, 12.147], [2.719, 5.623, 9.523], [7.82, 4.75, 7.491], [2.595, 2.684, 7.767], [5.491, 1.182, 6.604], [5.85, 0.363, 12.888], [4.933, 5.531, 12.73], [5.403, 1.686, 15.18], [6.158, 9.777, 10.558], [7.615, 5.301, 9.009], [2.109, 6.927, 8.747], [10.08, 1.79, 8.603], [6.301, 6.677, 10.781], [6.416, 6.373, 9.217], [4.412, 10.348, 8.566], [3.906, 3.559, 8.086], [4.159, 0.345, 7.03], [7.871, 9.248, 12.6], [5.479, 8.211, 12.64], [9.396, 4.462, 7.327], [3.009, 3.671, 12.409], [4.341, 1.104, 10.852], [6.806, 7.455, 6.721], [1.114, 6.364, 7.615], [6.284, 1.548, 9.101], [2.072, 2.208, 9.203], [2.573, 7.153, 5.586], [4.028, 4.717, 9.207], [5.128, 5.672, 8.554], [0.172, 3.936, 10.221], [10.197, 7.912, 9.796], [6.64, 1.864, 7.535], [7.368, 5.939, 6.465], [10.601, 2.513, 13.599], [9.934, 1.454, 12.593], [0.828, 5.33, 12.455], [9.474, 9.126, 12.367], [9.496, 8.738, 6.793], [3.752, 9.564, 6.138], [1.523, 3.654, 7.094], [4.588, 1.321, 12.416], [0.515, 2.392, 9.793], [4.687, 4.1, 10.531], [0.493, 5.216, 5.398], [7.318, 6.446, 13.257], [6.892, 3.44, 7.258], [9.416, 5.661, 14.694], [9.544, 8.254, 8.354], [1.056, 6.641, 6.023], [9.874, 6.428, 10.37], [9.681, 9.086, 10.76], [10.648, 1.559, 11.129], [3.296, 7.754, 8.002], [2.926, 1.389, 6.877], [8.011, 1.134, 7.138], [10.19, 10.413, 13.032], [4.5, 4.112, 12.118], [10.473, 7.84, 5.84], [5.292, 7.533, 6.105], [9.605, 1.288, 7.109], [10.063, 10.273, 6.728], [5.326, 0.422, 9.757], [0.107, 3.94, 6.39], [7.954, 8.522, 6.251], [10.096, 2.412, 6.001], [6.015, 6.694, 12.371], [5.472, 5.184, 18.904], [9.858, 1.971, 19.439], [2.899, 3.822, 22.535], [9.618, 0.321, 23.917], [9.234, 5.378, 17.729], [5.617, 7.326, 22.341], [4.372, 0.323, 23.926], [7.032, 2.072, 22.816], [6.62, 9.058, 20.567], [5.932, 1.982, 17.17], [10.958, 3.712, 20.106], [10.869, 3.825, 22.331], [3.3, 1.101, 13.304], [10.868, 0.324, 22.334], [5.668, 2.076, 24.293], [6.932, 5.475, 20.74], [5.617, 0.326, 22.339], [1.785, 5.573, 22.816], [1.621, 1.947, 20.716], [7.453, 5.726, 16.85], [9.015, 7.196, 18.824], [10.866, 7.324, 22.332], [2.898, 7.325, 22.536], [0.956, 8.2, 18.487], [10.916, 2.075, 24.291], [8.476, 9.074, 24.34], [8.475, 5.569, 24.346], [2.459, 6.733, 18.472], [7.032, 9.073, 22.818], [2.21, 9.915, 15.923], [5.027, 6.747, 15.531], [3.225, 2.073, 24.352], [10.552, 7.592, 20.236], [9.292, 1.74, 17.382], [1.22, 5.739, 20.372], [3.226, 9.074, 24.351], [1.478, 0.345, 18.54], [4.37, 7.323, 23.928], [8.147, 0.323, 22.525], [5.618, 3.83, 22.341], [2.897, 0.323, 22.538], [9.278, 9.227, 20.428], [1.785, 2.072, 22.82], [1.876, 3.354, 18.628], [3.421, 0.932, 15.296], [9.282, 4.592, 19.533], [10.917, 9.069, 24.291], [9.621, 7.319, 23.918], [5.794, 0.483, 20.214], [8.474, 2.07, 24.34], [10.724, 0.23, 20.175], [5.644, 7.029, 20.101], [1.784, 9.072, 22.82], [7.898, 8.947, 18.857], [8.148, 3.823, 22.526], [3.76, 7.019, 19.925], [9.402, 10.134, 18.063], [7.4, 4.034, 14.259], [8.144, 7.321, 22.533], [4.37, 3.823, 23.927], [10.916, 5.57, 24.288], [9.62, 3.82, 23.916], [1.361, 9.082, 20.78], [5.07, 2.517, 19.266], [5.667, 5.574, 24.303], [10.535, 0.783, 16.217], [3.224, 5.574, 24.347], [2.965, 1.574, 19.018], [6.33, 7.708, 18.369], [3.31, 5.337, 17.308], [5.669, 9.075, 24.297], [7.03, 5.57, 22.824], [0.708, 5.789, 17.579], [1.702, 4.169, 16.766], [7.06, 2.132, 14.115], [1.548, 5.214, 15.018], [3.703, 8.152, 15.464], [7.022, 2.1, 20.75], [6.724, 0.3, 18.404], [3.944, 1.365, 17.248], [7.44, 3.177, 18.276], [4.575, 9.694, 15.074], [5.37, 2.791, 12.662], [3.944, 0.176, 19.98], [5.476, 3.866, 16.529], [6.566, 3.755, 19.811], [5.61, 5.614, 16.956], [7.734, 1.709, 16.06], [2.324, 2.78, 15.38], [10.117, 3.542, 16.979], [3.358, 8.029, 17.284], [2.363, 7.661, 14.274], [0.507, 6.859, 14.36], [8.314, 1.673, 12.676], [10.535, 8.211, 15.861], [10.068, 7.783, 12.946], [1.547, 3.783, 13.646], [0.629, 9.6, 16.927]]}, "run_times": ["melt and quench of 2 cells with the learned potential PET-MAD, 64 runs (170 atoms): 2,131 to 8,545 s each on 4 vCPUs (AMD EPYC, Intel Xeon).", "r²SCAN relaxation, 128 runs (170 atoms): 104 to 881 s each on 16 vCPUs (AMD EPYC, Intel Xeon).", "HSE06 single point, 3 runs (170 atoms): 659 to 1,040 s each on 16 vCPUs (AMD EPYC, Intel Xeon)."]}